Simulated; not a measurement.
{"title": "The binding of Al–F pairs in Cu", "host": {"structure": "face-centred cubic", "space_group": "Fm-3m (225)", "sites_in_the_supercell": 108, "its_shortest_side_Å": 10.7}, "method": "Plane-wave PAW DFT in VASP 6.6.1, at 0 K and with no zero-point energy, in one periodic supercell of the ideal crystal. The learned potential PET-MAD proposed starts, and r²SCAN relaxed them. PBEsol and RPBE are single points on those structures, scaled to each one's own volume, and might themselves prefer others. All three share r²SCAN's corrections for a denser k-mesh and for elastic images. Relaxations were at a fixed lattice, at 420 eV on a 2×2×2 shifted mesh. The pairs' began shaken, and any symmetry that they nearly ended with was then made exact. The guests' values are from final single points at 500 eV, on a 4×4×4 shifted mesh, with Gaussian smearing of 0.2 eV extrapolated to none. The denser mesh is 6×6×6 shifted, with r²SCAN's density held, so VASP warns of its stress and forces, which aren't used. The potential relaxed 27 placings of the pair, and r²SCAN 4 of those: the nearest few, and the potential's lowest. So a lower form, or a bound one further apart, can have been missed. Sites are compared without the correction for images, with a replaced atom going to the bulk. No run with a guest had spin.", "definitions": "A binding energy is the total energy of the two lone guests' cells, less that of the pair's cell and the perfect one, so it's positive where they attract. It's corrected for each cell's elastic energy with its periodic images, by point dipoles in an anisotropic continuum, from r²SCAN's stresses and stiffness in all three methods. Each guest is on the site that r²SCAN found lowest for it alone, of those listed as tried, and may shift in a pair. Only the lowest place of each sort is given, and another, such as a second kind of void, can lie within 0.03 eV. The host lacks only the atoms that the guests replace. No further vacancy, antisite or third guest takes part, and nothing precipitates, though any of those may lie far lower. Spins are collinear, with no spin–orbit coupling. A relaxation volume is that by which the free crystal would swell, and a moment is that in the atom's own sphere. A guest's neighbours are the host's atoms up to 0.35 Å beyond its nearest. A lone guest's offset of under 0.1 Å from its site may only be left from a shaken start.", "lab_check": "Pairs of two substitutional guests narrowly missed one of our marks against measurements. For five first-neighbour pairs of In in Cu and Ag, measured by perturbed angular correlation (tabulated by Baumvol et al., Phys. Rev. B 22, 5115), r²SCAN's mean error is 0.032 eV, or 29% of their mean binding, where the mark was 30%. But its mean error in their differences is 78% of the mean difference, where the mark was 70%. The sign is right in those five, and in five of six others of In in Ag (measured by Sternik and Królas). The sixth, In–Mn, attracts in the lab, while r²SCAN finds next to no binding. No other host, and no non-metal guest, was checked.", "known_errors": "The cell's size is probably the largest error. Going from 108 to 256 atoms moved r²SCAN's binding energy of the closest pair by 0.004 eV (2%) for Al–Al in Cu and 0.005 (10%) for Cu–Cu in Al, but by 0.08 (48%) for Ti–O in Al, whose greatest fell by 0.06 (60%). So one of under about 0.1 eV may be the cell's, even where the methods agree. Relaxing at the coarser settings can leave 0.02 eV, which is 20% of a weak binding of 0.1 eV. In five cases, denser meshes moved r²SCAN's by up to 0.024 eV (at most 14% of a case's largest), and the other two methods', with the shared correction, by up to 0.04 (at most 42%). In two, a higher cutoff with harder datasets moved them by up to 0.008 eV (5%). Those tests moved a lone guest's relaxation volume by up to 1.3 Å³ (20%). A harder search with the same potential, from another seed, found no lower pair in 6 of 6 cases. All these tests were in Al or Cu, but for one of the self-consistent mesh in Mo. Halving the smearing moves a binding energy by 0.005 eV on average (5% of a weak one), and by up to 0.025. No second code has repeated these values.", "host's_volume_per_atom_Å³": {"r²SCAN": 11.39, "PBEsol": 11.31, "RPBE": 12.41}, "lone_guests_in_r²SCAN": {"Al": {"site": "in place of Cu", "neighbours_Å": "12 Cu at 2.54", "off_its_site_Å": 0.0, "Bader_charge": 1.76, "relaxation_volume_Å³": 2.5, "principal_elastic_dipoles_eV": [2.5, 2.5, 2.5]}, "F": {"site": "in place of Cu", "other_sites_tried_eV_above_it": {"between the sites": 0.93}, "neighbours_Å": "1 Cu at 2.26, 2 Cu at 2.35, 1 Cu at 2.45, 2 Cu at 2.49", "off_its_site_Å": 0.36, "Bader_charge": -0.75, "relaxation_volume_Å³": 0.9, "principal_elastic_dipoles_eV": [0.8, 0.9, 1.0]}}, "pairs": [{"distance_Å": 1.8, "binding_energy_eV": {"r²SCAN": 0.453, "PBEsol": 0.445, "RPBE": 0.49}, "of_which_the_corrections_eV": {"for_images": 0.006, "to_the_densest_mesh": 0.008}, "r²SCAN": {"their_sites'_distance_Å": 2.53, "shared_neighbours": 4, "change_in_relaxation_volume_Å³": 1.7, "host's_largest_move_Å": 0.13, "Al": {"neighbours_Å": "4 Cu at 2.51, 1 Cu at 2.52, 2 Cu at 2.56, 4 Cu at 2.66", "off_its_site_Å": 0.04, "Bader_charge": 1.9}, "F": {"neighbours_Å": "4 Cu at 2.37, 2 Cu at 2.68", "off_its_site_Å": 0.76, "Bader_charge": -0.88}}}, {"distance_Å": 2.97, "binding_energy_eV": {"r²SCAN": 0.025, "PBEsol": 0.044, "RPBE": 0.029}, "of_which_the_corrections_eV": {"for_images": 0.002, "to_the_densest_mesh": 0.004}, "r²SCAN": {"their_sites'_distance_Å": 2.53, "shared_neighbours": 0, "change_in_relaxation_volume_Å³": 0.6, "host's_largest_move_Å": 0.08, "Al": {"neighbours_Å": "2 Cu at 2.52, 2 Cu at 2.54, 6 Cu at 2.55, 1 Cu at 2.56", "off_its_site_Å": 0.02, "Bader_charge": 1.68}, "F": {"neighbours_Å": "1 Cu at 2.16, 1 Cu at 2.22, 1 Cu at 2.30, 1 Cu at 2.35, 1 Cu at 2.49", "off_its_site_Å": 0.53, "Bader_charge": -0.76}}}, {"distance_Å": 4.05, "binding_energy_eV": {"r²SCAN": 0.038, "PBEsol": 0.023, "RPBE": 0.043}, "of_which_the_corrections_eV": {"for_images": 0.001, "to_the_densest_mesh": -0.003}, "r²SCAN": {"their_sites'_distance_Å": 3.57, "shared_neighbours": 0, "change_in_relaxation_volume_Å³": 0.3, "host's_largest_move_Å": 0.07, "Al": {"neighbours_Å": "4 Cu at 2.53, 7 Cu at 2.54, 1 Cu at 2.55", "off_its_site_Å": 0.01, "Bader_charge": 1.76}, "F": {"neighbours_Å": "1 Cu at 2.22, 2 Cu at 2.26, 1 Cu at 2.31, 2 Cu at 2.57", "off_its_site_Å": 0.49, "Bader_charge": -0.75}}}, {"distance_Å": 4.35, "binding_energy_eV": {"r²SCAN": -0.001, "PBEsol": 0.0, "RPBE": 0.009}, "of_which_the_corrections_eV": {"for_images": 0.001, "to_the_densest_mesh": -0.003}, "r²SCAN": {"their_sites'_distance_Å": 4.37, "shared_neighbours": 1, "change_in_relaxation_volume_Å³": 0.1, "host's_largest_move_Å": 0.07, "Al": {"neighbours_Å": "1 Cu at 2.52, 2 Cu at 2.53, 6 Cu at 2.54, 3 Cu at 2.55", "off_its_site_Å": 0.01, "Bader_charge": 1.77}, "F": {"neighbours_Å": "1 Cu at 2.23, 1 Cu at 2.30, 1 Cu at 2.34, 1 Cu at 2.42, 1 Cu at 2.48, 1 Cu at 2.52", "off_its_site_Å": 0.41, "Bader_charge": -0.75}}}], "greatest_binding_energy_of_these_eV": {"r²SCAN": 0.453, "PBEsol": 0.445, "RPBE": 0.49}, "the_methods'_agreement": {"the_closest_form": "attracts in r²SCAN, PBEsol and RPBE", "each_method's_lowest_form": "attracts in r²SCAN, PBEsol and RPBE", "methods_that_prefer_another_form_than_r²SCAN's_by_over_0.02_eV": "none"}, "pairing_constant": {"about": "The number of pairs over the product of the lone guests' numbers, all three counted per host atom, in a dilute solution at equilibrium. It's summed over the listed forms that bind, each by its number of orientations, and has no vibrational or magnetic entropy, so it's good only to an order of magnitude at best. It's less sure where a lone guest rattles on its site, as F does in Cu, whose 24 orientations could as well count as one. The guests may not move fast enough to reach it.", "log10_at_100_°C": {"r²SCAN": 5.8, "PBEsol": 5.7, "RPBE": 6.3}, "log10_at_400_°C": {"r²SCAN": 3.1, "PBEsol": 3.0, "RPBE": 3.4}}, "atoms_near_r²SCAN's_lowest_pair_Å": "Al 0.00 0.00 0.00; F 1.27 -1.27 0.00; Cu 1.87 0.03 1.89; Cu 1.87 0.03 -1.89; Cu -0.03 -1.87 1.89; Cu -0.03 -1.87 -1.89; Cu -1.76 -0.04 1.79; Cu 0.04 1.76 1.79; Cu -1.76 -0.04 -1.79; Cu 0.04 1.76 -1.79; Cu -1.78 1.78 0.00; Cu 1.83 1.79 0.00; Cu -1.79 -1.83 0.00; Cu 3.63 0.00 0.00; Cu 0.00 -3.63 0.00; Cu 1.81 -3.61 1.80; Cu 1.81 -3.61 -1.80; Cu 3.61 -1.81 1.80; Cu 3.61 -1.81 -1.80; Cu 3.57 -3.57 0.00", "run_times": ["a reference's energy against its size, by r²SCAN in VASP (1 atoms): 138 s on 32 vCPUs (AMD EPYC).", "a reference's energy against its size, by PBEsol in VASP (1 atoms): 50 s on 32 vCPUs (AMD EPYC).", "a reference's energy against its size, by RPBE in VASP (1 atoms): 55 s on 32 vCPUs (AMD EPYC).", "a relaxation by r²SCAN at the quick settings, in VASP, 10 runs (108 to 109 atoms): 539 to 5,335 s each on 32 vCPUs (AMD EPYC, Intel Xeon).", "the strained host, for its stiffness, by r²SCAN in VASP, 6 runs (1 atoms): 391 to 592 s each on 32 vCPUs (AMD EPYC).", "tests of the perfect cell for a distortion and a moment, by r²SCAN in VASP (108 atoms): 4,659 s on 32 vCPUs (AMD EPYC).", "a single point by r²SCAN at the final settings, and on a denser mesh with its density held, in VASP, 10 runs (108 to 109 atoms): 1,331 to 16,126 s each on 32 vCPUs (AMD EPYC, Intel Xeon).", "a search with the learned potential PET-MAD, 6 runs: 43 to 172 s each on 8 vCPUs (AMD EPYC, Intel Xeon).", "a single point by PBEsol at the final settings, in VASP, 7 runs (108 atoms): 366 to 4,241 s each on 32 vCPUs (AMD EPYC, Intel Xeon).", "a single point by RPBE at the final settings, in VASP, 7 runs (108 atoms): 449 to 4,519 s each on 32 vCPUs (AMD EPYC)."]}